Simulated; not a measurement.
{"formula": "PbCuF6", "space_group": "P-1", "property": "electric field gradients and quadrupole couplings", "method": {"name": "r²SCAN+U (U = 3 eV on Cu)", "program": "dft", "known_error": "In our tests on 74 crystals, none a known magnet or with a U, 83 quadrupole couplings lay typically 10% from the measured ones, but small ones can be far off, and in four salts with nearly degenerate d orbitals Fe's Mössbauer splittings were mostly 1.6 to 3 times too large."}, "notes": ["The gradients are for atoms at rest. Vzz is the tensor's principal value of largest size. A coupling is the size of eQVzz/h, for the isotope's tabulated quadrupole moment Q (Stone, IAEA, INDC(NDS)-0833, 2021). A site's number counts its element's sites in the structure's order.", "Spin–orbit coupling is left out, which can move the gradients at and beside Pb. In our tests it moved some heavy elements' by next to nothing, and Bi's in Bi₂Se₃ by over half.", "We haven't compared a gradient at Pb with measurement, so the known error doesn't cover it.", "The gradients are those of the magnetic state, whose order, uneven filling of the orbitals or slight distortion can give a site a gradient or an asymmetry that the structure's symmetry forbids. Where it makes a site's atoms differ, the largest is given. An NQR line leaves out the hyperfine field of that order, which would split it.", "The remaining notes are on the crystal's structure and ground state.", "In our tests on five chlorides and bromides, the gap in r²SCAN with a U was up to 1.5 eV too narrow. We have tested no fluoride, whose gap may be several eV too narrow.", "r²SCAN+U can choose the wrong magnetic order, or give one to a crystal that really has none.", "Where Cu is beyond divalent, the gap and the moments can be false: r²SCAN with a U gave both to LaCuO₃, whose films are paramagnetic metals (Wang et al., arXiv:2504.07369, 2025)."], "caution": "The crystal's structure or ground state is in some doubt; see the notes after the results.", "structure": {"cell": {"a": 5.073, "b": 5.091, "c": 5.527, "alpha": 63.49, "beta": 89.64, "gamma": 62.33}, "sites": [["Pb", "1a", 0, 0, 0], ["Cu", "1f", 0.5, 0, 0.5], ["F", "2i", 0.0921, 0.513, 0.2428], ["F", "2i", 0.2624, 0.8503, 0.7387], ["F", "2i", 0.3994, 0.8654, 0.2561]], "relaxed_in": "r²SCAN+U (U = 3 eV on Cu)", "starting_structure": "a calculated one from the Materials Project"}, "values": {"sites": {"Pb": {"Vzz_1e21_V_per_m2": -18.8, "asymmetry": 0.11}, "Cu": {"Vzz_1e21_V_per_m2": -26.8, "asymmetry": 0.02, "Vzz_axis": "at 88° to its shortest bond (to F)", "isotope": "63Cu", "quadrupole_coupling_size_MHz": 142, "highest_NQR_line_MHz": 71.2}, "F1": {"Vzz_1e21_V_per_m2": 18.0, "asymmetry": 0.13}, "F2": {"Vzz_1e21_V_per_m2": 14.8, "asymmetry": 0.33}, "F3": {"Vzz_1e21_V_per_m2": 15.1, "asymmetry": 0.35}}}, "ground_state": {"method": "r²SCAN+U", "program": "dft", "energy_above_hull_meV_per_atom": 0, "magnetic_order": "antiferromagnetic"}, "notes_on_the_results": {"notes": ["By Löwdin's projections, Cu's d orbitals hold 9.12 electrons, and dxy + dx²−y² − (dxz + dyz)/2 − dz² is −0.80, with z along the axis of Vzz. These counts move charge from anions to cations, so they compare only between sites with like neighbours, and to about 0.03 electron. A positive imbalance makes Vzz more positive, but uneven p orbitals, which aren't counted, often outweigh it.", "The remaining notes are on the crystal's structure and ground state.", "The electrons with a U may settle in several states, and this is the lowest that a search found in this cell."]}, "run_times": {"this_property": ["r²SCAN+U single point with electric field gradients (16 atoms, 192 k-points, spin-polarised): 64 s on 16 vCPUs (Intel Xeon).", "r²SCAN+U single point (16 atoms, 192 k-points, spin-polarised): 99 s on 16 vCPUs (Intel Xeon).", "Together these used 43 vCPU-minutes."]}}